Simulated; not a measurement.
{"series": "W in place of Si at the dislocations of 4H-SiC", "what_changes": "the dislocation", "about": "These values are gathered from the members' own records, and the series may have further members that aren't given here. A pair of members is compared in the methods that have both. The methods disagree on it if two put it in opposite orders, each by more than any stated margin, and it's otherwise too close to tell if one is within that margin. Signs are counted likewise. A percentage is null where the mean size is within the margin. Agreement between methods doesn't show that they're right.", "quantities": [{"quantity": "the binding energy at the best place found, with the Fermi level at mid-gap unless a note says otherwise, in eV (positive for attraction)", "methods_and_checks": ["Plane-wave PAW DFT, on periodic arrays of dislocations 1 to 4 nm apart. r²SCAN relaxed the structures, and the other methods are single points. This kind of calculation missed its small check against measurements. In Si, r²SCAN binds neutral O 44% and neutral B 90% more strongly than measured, and neutral Au 53% more weakly, though measurements average over sites. A weaker check of sites, mostly against images of nitride alloys, passed with 9 of 10: in eight cases in GaN, AlN and diamond (four from one experiment) r²SCAN puts the solute on the observed side of the core, as its size alone would, and in GaN it picks the dislocation that gathers more Al, but not the one that gathers more Mg. Binding energies in other hosts, and the charge levels, are unchecked."], "members": [{"member": "basal 30° Shockley partial (C core)", "note": "Its charge is 0 at the core and +1 in the perfect crystal.", "r²SCAN": 1.77, "HSE06": 1.35, "dielectric-dependent r²SCAN hybrid": 1.61}, {"member": "basal 30° Shockley partial (Si core)", "note": "Its charge is +1 at the core and +1 in the perfect crystal.", "r²SCAN": 0.87, "HSE06": 0.85, "dielectric-dependent r²SCAN hybrid": 0.88}, {"member": "basal 90° Shockley partial (C core; double period)", "note": "Its charge is 0 at the core and +1 in the perfect crystal.", "r²SCAN": 2.28, "HSE06": 1.98, "dielectric-dependent r²SCAN hybrid": 2.16}, {"member": "basal 90° Shockley partial (C core; single period)", "note": "Its charge is 0 at the core and +1 in the perfect crystal. Its record lists doubts.", "r²SCAN": 2.74, "HSE06": 2.46, "dielectric-dependent r²SCAN hybrid": 2.64}, {"member": "basal 90° Shockley partial (Si core; double period)", "note": "Its charge is 0 at the core and +1 in the perfect crystal.", "r²SCAN": 1.19, "HSE06": 1.09, "dielectric-dependent r²SCAN hybrid": 1.24}, {"member": "basal 90° Shockley partial (Si core; single period)", "note": "Its charge is 0 at the core and +1 in the perfect crystal.", "r²SCAN": 1.2, "HSE06": 1.02, "dielectric-dependent r²SCAN hybrid": 1.13}, {"member": "Frank partial of vacancy type (C core)", "note": "Its charge is 0 at the core and +1 in the perfect crystal.", "r²SCAN": 2.43, "HSE06": 2.34, "dielectric-dependent r²SCAN hybrid": 2.47}, {"member": "Frank partial of vacancy type (Si core)", "note": "Its charge is 0 at the core and +1 in the perfect crystal.", "r²SCAN": 1.91, "HSE06": 1.7, "dielectric-dependent r²SCAN hybrid": 1.74}, {"member": "threading edge (a-type) dislocation", "note": "Its charge is 0 at the core and +1 in the perfect crystal. In r²SCAN the clean cell would itself take up charge at that Fermi level, so the neutral line isn't the true reference there. Its record lists other doubts.", "r²SCAN": 4.01, "HSE06": 3.94, "dielectric-dependent r²SCAN hybrid": 3.93}], "agreement": {"margin": 0.03, "all methods": {"on_each_member's_sign": {"agree": 9, "disagree": 0}, "on_each_pair's_order": {"agree": 35, "disagree": 0, "too_close_to_tell": 1}}, "HSE06 against r²SCAN": {"on_each_member's_sign": {"agree": 9, "disagree": 0}, "on_each_pair's_order": {"agree": 35, "disagree": 0, "too_close_to_tell": 1}, "mean_difference": -0.186, "mean_absolute_difference_as_percent_of_the_mean_size": 9.1, "mean_absolute_difference_in_changes_between_members_as_percent_of_their_mean_size": 13.8}, "dielectric-dependent r²SCAN hybrid against r²SCAN": {"on_each_member's_sign": {"agree": 9, "disagree": 0}, "on_each_pair's_order": {"agree": 35, "disagree": 0, "too_close_to_tell": 1}, "mean_difference": -0.0667, "mean_absolute_difference_as_percent_of_the_mean_size": 4.3, "mean_absolute_difference_in_changes_between_members_as_percent_of_their_mean_size": 8.8}}}]}